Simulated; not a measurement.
{"formula": "Sr3Sn2Ge2", "space_group": "Immm", "property": "relaxed structure and formation energy", "method": {"name": "r²SCAN", "program": "dft", "known_error": "On alloys and other crystals with few anions or none in our tests, it missed measured formation enthalpies by 0.05 eV per atom and volumes by 1.5% on average. Its competing phases and elements may have used any of our builds. Put on one zero, their energies agreed within 0.13 meV per atom in nine of ten, but about one magnetic run in fifty ended in another state."}, "notes": ["A learned potential took the relaxation's first steps, and DFT finished it. No distortion of lower symmetry was looked for, except any that an order of spins or orbitals brings, so the crystal may be unstable against one.", "The values with spin–orbit coupling rest on a further run, with no atom moved. All the others leave it out.", "The hull is built from a list of measured and predicted phases of these elements, in the same method. Most of those were relaxed by a learned potential and then loosely by DFT, which in a few left the potential's cell as it was.", "The states at the Fermi level are averaged over about 0.1 eV.", "A label such as Sr1 counts that element's sites, in the structure's order.", "The formation energy is relative to fcc Sr (ferromagnetic in r²SCAN, unlike the real metal; the moments lower that metal by about 8 meV per Sr atom), grey Sn and diamond Ge.", "Our list of phases has no other structure of this formula, so none was compared.", "r²SCAN puts grey tin, the reference for Sn, about 0.1 eV per atom too far below white tin, the metal (against the real difference in Mehl et al., arXiv:2010.07168). So a metal's formation energy can be about 0.1 eV too high for each Sn atom, as our fit to measured intermetallics also finds, with a wide scatter. That changes its energy above the hull only where elemental Sn is a competing phase."], "structure": {"cell": {"a": 4.447, "b": 4.91, "c": 19.744}, "sites": [["Sr", "2a", 0, 0, 0], ["Sr", "4j", 0.5, 0, 0.179], ["Sn", "4j", 0.5, 0, 0.3539], ["Ge", "4i", 0, 0, 0.4351]], "relaxed_in": "r²SCAN", "before_relaxation": {"source": "a calculated one from the Alexandria database", "space_group": "Immm", "cell": {"a": 4.51, "b": 4.916, "c": 19.829}, "sites": [["Sr", "2a", 0, 0, 0], ["Sr", "4j", 0.5, 0, 0.179], ["Sn", "4j", 0.5, 0, 0.3536], ["Ge", "4i", 0, 0, 0.4349]]}}, "values": {"formation_energy_eV_per_atom": -0.627, "energy_above_hull_meV_per_atom": 73, "cohesive_energy_eV_per_atom": 3.44, "band_gap_eV": 0.0, "states_at_fermi_level_per_eV_per_atom": 0.42, "unenhanced_sommerfeld_coefficient_mJ_per_K2_per_mol_of_atoms": 1.0, "density_g_per_cm3": 4.97, "volume_Å3_per_atom": 30.79, "magnetic_order": "none", "formation_energy_with_spin_orbit_eV_per_atom": -0.628, "band_gap_with_spin_orbit_eV": 0.0, "states_at_fermi_level_with_spin_orbit_per_eV_per_atom": 0.43, "dimensions_of_bonding": 3, "is_polar": false, "nearest_neighbours_Å": {"Ge–Ge": 2.56, "Sn–Ge": 2.74, "Sr–Ge": 3.33}, "neighbours": {"Sr1": "8 Ge at 3.55 Å, 4 Sn at 3.79 Å and 4 Sr at 4.18 Å", "Sr2": "2 Ge at 3.33 Å, 5 Sn (4 at 3.38 and 1 at 3.45 Å) and 2 Sr at 4.18 Å", "Sn": "2 Ge at 2.74 Å (108° apart) and 7 Sr (4 at 3.38, 1 at 3.45 and 2 at 3.79 Å)", "Ge": "1 Ge at 2.56 Å, 2 Sn at 2.74 Å and 6 Sr (2 at 3.33 and 4 at 3.55 Å)"}, "lowest_mixture_of_other_formulas": [{"formula": "SrSn", "space_group": "Cmcm", "share_of_atoms": 0.571, "formation_energy_eV_per_atom": -0.795, "structure_is_from": "the Materials Project"}, {"formula": "SrGe2", "space_group": "P-3m1", "share_of_atoms": 0.429, "formation_energy_eV_per_atom": -0.572, "structure_is_from": "the Materials Project"}], "energy_above_that_mixture_meV_per_atom": 73}, "notes_on_the_results": {"notes": ["No moments survive from a start with parallel spins."]}, "run_times": {"relaxation_and_ground_state": ["The learned potential PET-MAD, first guess at the structure, which DFT may not use (7 atoms): 11 s on 4 vCPUs (AMD EPYC).", "r²SCAN single point, 4 runs (7 atoms): from 9 s (160 k-points, light settings) to 22 s (480 k-points) on 4 vCPUs (AMD EPYC), summing to 56 s.", "r²SCAN relaxation (7 atoms, 240 k-points, 4 steps): 9 s on 16 vCPUs (AMD EPYC).", "r²SCAN single point with band energies (7 atoms, 200 k-points, bands at 220 k-points): 10 s on 16 vCPUs (AMD EPYC).", "r²SCAN single point with density of states (7 atoms, 144 k-points, 1,152-point k-mesh for the density of states): 7 s on 16 vCPUs (AMD EPYC).", "r²SCAN+SOC single point with density of states (7 atoms, 144 k-points, 1,152-point k-mesh for the density of states): 28 s on 16 vCPUs (AMD EPYC).", "Together these used 19 vCPU-minutes."]}}